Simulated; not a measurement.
{"formula": "K2HgF4", "space_group": "Fdd2", "property": "refractive index and optical absorption", "method": {"name": "r²SCAN by independent particles, moved to HSE06's gap, without excitons, local fields, phonons or spin–orbit coupling", "program": "dft", "known_error": "In our tests on 54 crystals with direct gaps over 1.2 eV, it missed the refractive index measured below the gap by 3% on average, while Abbe numbers were about a quarter too high, and absorption near the edge was often only half the measured."}, "notes": ["If p, d or f levels of Hg form a band edge, spin–orbit coupling mixes them, which can brighten a weak or forbidden transition, though not one that parity forbids, and can shrink the spread between polarisations.", "The onsets rest on HSE06's gap, which is too narrow in such halides, and leave out excitons, which lower a real edge and so take back part of that error. In our tests on five, that gap lay from 1.5 eV under the measured edge of absorption to 0.3 above it.", "The remaining notes are on the crystal's structure and ground state.", "The gap of a halide in r²SCAN is typically 25 to 35% too narrow, by our tests.", "With spin–orbit coupling a gap in r²SCAN is usually too narrow, so it needn't be nearer the real one than the gap without."], "caution": "Some of these results are doubtful; see the notes after them.", "values": {"refractive_index_at_long_wavelengths": 1.58, "electronic_permittivity": 2.49, "refractive_index_at_589_nm": 1.6, "refractive_index_at_589_nm_by_polarisation": {"along a": 1.62, "along b": 1.6, "along c": 1.57}, "birefringence_at_long_wavelengths": 0.052, "birefringence_at_589_nm": 0.056, "abbe_number": 44, "onset_of_direct_absorption_at_1_per_μm_eV": 4.96, "onset_above_band_gap_eV": 0.6, "onset_of_direct_absorption_at_10_per_μm_eV": 5.53, "direct_absorption_at_589_nm_per_μm": 0, "efficiency_of_an_ideal_solar_cell_0.5_μm_thick_by_direct_absorption_percent": 0.0}, "structure": {"cell": {"a": 10.387, "b": 10.646, "c": 8.024}, "sites": [["K", "16b", 0.075, 0.188, 0], ["Hg", "8a", 0, 0, 0.3405], ["F", "16b", 0.1256, 0.4406, 0.5853], ["F", "16b", 0.0762, 0.15, 0.676]], "relaxed_in": "r²SCAN", "starting_structure": "a calculated one from the Alexandria database"}, "ground_state": {"method": "r²SCAN", "program": "dft", "energy_above_hull_meV_per_atom": 27, "magnetic_order": "none"}, "notes_on_the_results": {"notes": ["Every transition is moved up by 1.32 eV, which makes the least direct gap 4.60 eV, as in HSE06. The band gap in HSE06 is 4.36 eV, and without phonons nothing is absorbed between the two.", "The transition across r²SCAN's least direct gap, at Γ, is forbidden or nearly so: its Kane energy 2|p|²/m is under 0.01 eV. The first transition at that point whose mean Kane energy is 1 eV or more lies 0.93 eV higher.", "Direct absorption that is under 1 per μm, but can still matter in a thick piece, begins at the least direct gap of 4.60 eV.", "Some polarisation reaches 1 per μm at 4.82 eV, and at 5.13 eV all of them do, a spread of 0.31 eV. By axis, it is first reached at 4.91 eV along a, 4.82 eV along b and 5.13 eV along c.", "Up to 12 eV, the mean ε₂, smoothed by 0.1 eV, has peaks of 1.5 at 7.5 eV, 1.5 at 8.3 eV and 1.8 at 11.2 eV.", "Spin–orbit coupling, which is left out, narrows the least direct gap by 0.09 eV, and may move the onsets by as much.", "The remaining notes are on the crystal's structure and ground state.", "The crystal's relaxation moved far from the starting structure.", "The crystal lies 27 meV per atom above another structure of this formula, one built by analogy with a form of K₂HgCl₄, in space group Pbam."]}, "run_times": {"this_property": ["HSE06 single point with band energies (14 atoms, 3×3×3 k-mesh, bands at 5 k-points): 30 s on 16 vCPUs (Intel Xeon).", "r²SCAN single point with independent-particle optics (14 atoms, 72 k-points, 36-point k-mesh for the optics, 112 bands, k·p interpolation between the k-points): 36 s on 4 vCPUs (Intel Xeon).", "r²SCAN single point with independent-particle optics (14 atoms, 72 k-points, 1 k-point for the optics, 24 empty bands): 32 s on 4 vCPUs (Intel Xeon).", "Together these used 13 vCPU-minutes."]}}